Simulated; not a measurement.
{"formula": "IrOF2", "space_group": "Pca2_1", "property": "electric field gradients and quadrupole couplings", "method": {"name": "r²SCAN+rVV10", "program": "dft", "known_error": "These runs use the DFT code's usual PAW data, as the ground state did."}, "notes": ["The gradients are for atoms at rest. Vzz is the tensor's principal value of largest size. A coupling is the size of eQVzz/h, for the isotope's tabulated quadrupole moment Q (Stone, IAEA, INDC(NDS)-0833, 2021). A site's number counts its element's sites in the structure's order.", "Spin–orbit coupling is left out, which can move the gradients at and beside Ir. In our tests it moved some heavy elements' by next to nothing, and Bi's in Bi₂Se₃ by over half.", "The gradients are those of the magnetic state, whose order, uneven filling of the orbitals or slight distortion can give a site a gradient or an asymmetry that the structure's symmetry forbids. Where it makes a site's atoms differ, the largest is given. An NQR line leaves out the hyperfine field of that order, which would split it.", "The gradient at Ir depends on how its open d shell is filled, which spin–orbit coupling, left out here, can change. In our tests on four salts of Fe with nearly degenerate d orbitals, the splittings were mostly 1.6 to 3 times too large.", "The remaining notes are on the crystal's structure and ground state.", "Without a U, r²SCAN+rVV10 can turn an insulating oxide or halide with moments into a metal.", "The magnetic orders were compared without spin–orbit coupling, which is strong on Ir, and can change which is lowest.", "r²SCAN+rVV10 can give a metal moments that are too large, or that the real one lacks, and can choose the wrong order."], "caution": "Some of these results are doubtful; see the notes after them.", "values": {"sites": {"Ir": {"Vzz_1e21_V_per_m2": -11.1, "asymmetry": 0.7, "Vzz_axis": "at 24° to its shortest bond (to F)", "isotope": "191Ir", "quadrupole_coupling_size_MHz": 219, "highest_NQR_line_MHz": 118}, "O": {"Vzz_1e21_V_per_m2": -9.22, "asymmetry": 0.4, "isotope": "17O", "quadrupole_coupling_size_MHz": 5.71, "highest_NQR_line_MHz": 1.66}, "F1": {"Vzz_1e21_V_per_m2": 20.6, "asymmetry": 0.18}, "F2": {"Vzz_1e21_V_per_m2": 16.7, "asymmetry": 0.63}}}, "structure": {"cell": {"a": 4.922, "b": 7.425, "c": 4.924}, "sites": [["Ir", "4a", 0.0098, 0.1593, 0], ["O", "4a", 0.1529, 0.0684, 0.3488], ["F", "4a", 0.1429, 0.3832, 0.1148], ["F", "4a", 0.1581, 0.7425, 0.1581]], "relaxed_in": "r²SCAN+rVV10", "starting_structure": "a calculated one from the Open Quantum Materials Database"}, "ground_state": {"method": "r²SCAN+rVV10", "program": "dft", "energy_above_hull_meV_per_atom": 43, "magnetic_order": "ferromagnetic", "kind_of_order_is_decided_in_this_method": false}, "notes_on_the_results": {"notes": ["By Löwdin's projections in the DFT code, Ir's d orbitals hold 6.92 electrons, and dxy + dx²−y² − (dxz + dyz)/2 − dz² is −0.10, with z along the axis of Vzz. These counts move charge from anions to cations, so they compare only between sites with like neighbours, and to about 0.03 electron. A positive imbalance makes Vzz more positive, but uneven p orbitals, which aren't counted, often outweigh it.", "The gradient at Ir is less sure than the known error says.", "At O, F1 and F2, a coarser mesh of k-points may change the gradient by up to a quarter, or by 0.04 × 10²¹ V/m² where it is small.", "The remaining notes are on the crystal's structure and ground state.", "The magnetic order is undecided, since the lowest states are too close to rank with confidence."]}, "run_times": {"this_property": ["r²SCAN+rVV10 single point with electric field gradients (16 atoms, 972 k-points, spin-polarised): 2.4 min on 16 vCPUs (Intel Xeon).", "r²SCAN+rVV10 single point with electric field gradients on a coarser k-mesh as a check (16 atoms, 490 k-points, spin-polarised): 2.0 min on 4 vCPUs (Intel Xeon).", "r²SCAN+rVV10 single point (16 atoms, 480 k-points, spin-polarised): 74 s on 16 vCPUs (AMD EPYC).", "Together these used 66 vCPU-minutes."]}}